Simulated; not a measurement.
{"material": "amorphous P₂O₅ on monolayer WSe₂", "family": "amorphous insulators on monolayer channels", "design": {"channel": "WSe2", "host": "P", "guest": null, "share": 0.3, "nitrogen": 0}, "what": "one periodic stack of amorphous P₂O₅ and monolayer WSe₂, with two interfaces", "formula": "W12H8O99P38Se24", "method": "A stack is periodic, with one perfect trigonal prismatic sheet of 12 formula units between the two faces of a film of the insulator. The film was melted and quenched alone by the learned potential PET-MAD, with every mass set to 25 u, and four hydrogens on each face, which extra anions balance (two H₂O in an oxide). Restraints kept it within 21 Å, the anions apart, and each hydrogen on an anion near its face. That potential, with D3's dispersion, laid the sheet on the film and set the stack's height. Then r²SCAN+rVV10 relaxed its atoms for up to about eight steps at Γ, and r²SCAN at one other k-point lined up the sheet and the film's middle by the potentials at their atoms. The insulator's edges are medians over 6 cells of the glass alone, which PET-MAD quenched and r²SCAN relaxed. They are from PBE0 with 1/ε∞ of exact exchange, in one snapshot of PET-MAD's zero-point and 300 K vibrations. The sheet is cut from the 2H crystal, as r²SCAN+rVV10 relaxes that. Its edges are the free sheet's in HSE06, each moved as spin–orbit coupling moves r²SCAN's. The code is our DFT code, but for the crystal, the spin–orbit shifts and the glass's ε∞, which are VASP's.", "check_against_measurements": {"summary": "This method failed its check, against 20 barriers for holes by photoemission on MoS₂ and WS₂ of one or more layers. A change of insulator was 1.31 eV off (root mean square), where 0.5 was allowed and predicting no change gives 1.28. The values were 1.0 eV off, and the worst, one each of TiO₂ and ZnO, 2.5 eV. Three changes of channel on silica were 0.95 eV off, against 0.57. Six conduction edges by internal photoemission were from 0.4 eV too low to 1.4 eV too high. These figures are from before hydrogen was tethered to the anions in the melt. The channel's gap, which the barrier for electrons subtracts, is unchecked, as are the density, the permittivity and the bonds.", "properties": {}}, "caveats": ["The barriers rest on the dipoles of the film's faces, which the potential and the assumed amount of hydrogen set, and the standard errors leave that out. The potential feels no long-range field, and nothing keeps a film unpolarised. So a stack's barriers are for the film's middle, between faces whose own can differ by 2 eV. An insulator that is grown on a sheet may meet it quite differently, and its screening of the sheet's gap isn't included.", "A stack has a gap if r²SCAN gives it over 0.3 eV at its one k-point. The others are averaged in, and the mean is unsound if they are the majority.", "By our own rule, a cell is partly crystallised if its cations' strongest Bragg peak is over half a perfect crystal's. Glassy ones have 0.15 to 0.4 of it, and some lie between.", "The hybrid's gaps of these glasses can miss those of real films by about 2 eV either way. Silica's is 9.9 eV against a measured 8.9 (Afanas'ev and Stesmans, 2000).", "The quick quench leaves defects in some films, such as molecules of water, or silicon with under four anions."], "this_stack": {"electron_barrier_ev": 4.152, "hole_barrier_ev": 2.994, "r2scan_gap_at_one_k_point_ev": 0.045}, "mean_of_all_stacks": {"electron_barrier_ev": 1.637, "hole_barrier_ev": 5.508, "percent_with_a_gap": 87.5}, "partly_crystallised": false, "strongest_bragg_peak_of_the_cations": 0.206, "closest_pair_across_without_hydrogen": {"atoms": "Se–O", "angstrom": 2.96}, "hydrogens_on_no_anion": 0, "quench_ps": 15.3, "structure_from_learned_potential": {"lattice_angstrom": [[11.424, 0.0, 0.0], [-5.712, 9.894, 0.0], [0.0, 0.0, 28.532]], "sites_fractional": [["W", 0.1664, 0.6625, 0.0558], ["Se", 0.8328, 0.3295, 0.9979], ["Se", 0.8334, 0.3277, 0.1148], ["W", 0.3335, 0.9964, 0.056], ["Se", 0.9993, 0.6616, 0.998], ["Se", 0.0012, 0.6636, 0.1147], ["W", 0.1662, 0.1626, 0.0557], ["Se", 0.8341, 0.8289, 0.9973], ["Se", 0.8335, 0.8297, 0.114], ["W", 0.3329, 0.4952, 0.0553], ["Se", 0.0001, 0.1624, 0.997], ["Se", 0.9993, 0.1617, 0.1141], ["W", 0.5008, 0.8299, 0.0555], ["Se", 0.1659, 0.4953, 0.9971], ["Se", 0.1657, 0.4947, 0.1133], ["W", 0.4997, 0.3289, 0.0563], ["Se", 0.1665, 0.9956, 0.9977], ["Se", 0.1663, 0.9964, 0.1144], ["W", 0.6685, 0.6636, 0.056], ["Se", 0.3338, 0.3291, 0.9974], ["Se", 0.3325, 0.3293, 0.1138], ["W", 0.8336, 0.9959, 0.0556], ["Se", 0.5011, 0.6627, 0.9975], ["Se", 0.5014, 0.6623, 0.1129], ["W", 0.6666, 0.1621, 0.0561], ["Se", 0.3333, 0.8295, 0.9976], ["Se", 0.3338, 0.8294, 0.1138], ["W", 0.8346, 0.4961, 0.0571], ["Se", 0.5005, 0.1631, 0.9979], ["Se", 0.4998, 0.1627, 0.1146], ["W", 0.9998, 0.829, 0.0562], ["Se", 0.6693, 0.4968, 0.9997], ["Se", 0.6665, 0.4962, 0.1148], ["W", 0.9991, 0.3279, 0.0555], ["Se", 0.6672, 0.9967, 0.9971], ["Se", 0.6671, 0.9954, 0.1142], ["O", 0.6796, 0.8825, 0.3982], ["O", 0.0985, 0.8914, 0.5466], ["P", 0.6719, 0.9807, 0.5213], ["P", 0.7043, 0.7105, 0.7199], ["O", 0.0608, 0.7818, 0.771], ["O", 0.7833, 0.8179, 0.4693], ["O", 0.0837, 0.7328, 0.389], ["O", 0.9466, 0.4054, 0.4009], ["O", 0.2378, 0.1448, 0.5721], ["P", 0.0652, 0.8005, 0.3496], ["O", 0.6101, 0.2225, 0.8631], ["O", 0.174, 0.1695, 0.4303], ["O", 0.2968, 0.4272, 0.2955], ["O", 0.6955, 0.2426, 0.7102], ["P", 0.0017, 0.8051, 0.5918], ["O", 0.7733, 0.5786, 0.8917], ["O", 0.6087, 0.8219, 0.519], ["P", 0.3899, 0.9, 0.5437], ["O", 0.2013, 0.1619, 0.7597], ["O", 0.0066, 0.2866, 0.8698], ["O", 0.0519, 0.2598, 0.2727], ["O", 0.7701, 0.4656, 0.7593], ["O", 0.7554, 0.214, 0.6023], ["O", 0.3718, 0.3533, 0.2212], ["O", 0.3302, 0.1899, 0.6864], ["P", 0.4161, 0.4358, 0.263], ["O", 0.3527, 0.0115, 0.5556], ["O", 0.803, 0.4801, 0.6705], ["O", 0.5929, 0.6065, 0.7554], ["P", 0.4306, 0.5314, 0.752], ["O", 0.3573, 0.825, 0.5936], ["P", 0.7794, 0.6973, 0.3414], ["P", 0.7863, 0.3824, 0.7236], ["O", 0.5386, 0.3007, 0.3658], ["O", 0.4519, 0.4714, 0.377], ["O", 0.0156, 0.1025, 0.5016], ["O", 0.3615, 0.4902, 0.7965], ["O", 0.0934, 0.9553, 0.3545], ["O", 0.4242, 0.8239, 0.6778], ["O", 0.5028, 0.5939, 0.2527], ["O", 0.3528, 0.6412, 0.2], ["O", 0.3026, 0.8541, 0.8015], ["P", 0.9709, 0.3375, 0.8285], ["O", 0.1831, 0.4794, 0.4328], ["P", 0.4389, 0.1407, 0.3689], ["O", 0.9377, 0.0002, 0.4186], ["P", 0.1073, 0.0781, 0.8039], ["P", 0.2503, 0.6528, 0.2364], ["P", 0.3019, 0.1763, 0.4548], ["O", 0.7958, 0.1233, 0.2576], ["O", 0.2395, 0.0501, 0.4883], ["O", 0.5089, 0.4124, 0.2967], ["P", 0.0265, 0.1286, 0.4516], ["O", 0.375, 0.2, 0.8655], ["O", 0.7761, 0.0223, 0.5634], ["O", 0.508, 0.0656, 0.3627], ["P", 0.2263, 0.0336, 0.5445], ["O", 0.5793, 0.4275, 0.8359], ["P", 0.692, 0.5005, 0.6521], ["O", 0.3747, 0.7194, 0.2736], ["O", 0.8214, 0.2749, 0.8138], ["O", 0.3337, 0.1186, 0.3265], ["O", 0.5384, 0.7595, 0.6097], ["P", 0.3222, 0.1439, 0.739], ["P", 0.4008, 0.3442, 0.6698], ["O", 0.8759, 0.7498, 0.8288], ["O", 0.9081, 0.8536, 0.6039], ["P", 0.6202, 0.5215, 0.8832], ["O", 0.9815, 0.9513, 0.7753], ["O", 0.6912, 0.5192, 0.5996], ["O", 0.9227, 0.7223, 0.3229], ["P", 0.4196, 0.7611, 0.6263], ["O", 0.777, 0.0258, 0.6506], ["O", 0.7066, 0.7325, 0.3082], ["O", 0.7276, 0.0546, 0.4783], ["O", 0.2046, 0.6692, 0.7268], ["P", 0.0409, 0.3928, 0.4456], ["O", 0.0091, 0.0376, 0.6808], ["P", 0.7915, 0.8746, 0.4179], ["O", 0.5991, 0.8327, 0.2211], ["O", 0.5527, 0.3796, 0.9128], ["O", 0.1525, 0.0513, 0.2669], ["O", 0.1885, 0.9918, 0.8179], ["O", 0.9135, 0.6646, 0.5591], ["P", 0.9329, 0.1016, 0.6668], ["O", 0.5536, 0.3744, 0.6654], ["P", 0.8823, 0.1348, 0.2969], ["O", 0.7035, 0.8351, 0.7137], ["P", 0.024, 0.3409, 0.727], ["O", 0.3286, 0.8118, 0.5041], ["O", 0.8248, 0.6666, 0.2031], ["O", 0.5507, 0.991, 0.5444], ["O", 0.4127, 0.6342, 0.7211], ["P", 0.9333, 0.797, 0.7823], ["O", 0.1803, 0.7216, 0.2208], ["O", 0.9697, 0.1879, 0.6183], ["P", 0.6464, 0.7177, 0.4969], ["O", 0.1117, 0.4332, 0.337], ["O", 0.9259, 0.1954, 0.707], ["O", 0.4089, 0.3049, 0.471], ["P", 0.1486, 0.3978, 0.2901], ["O", 0.902, 0.9338, 0.2159], ["O", 0.1578, 0.4072, 0.7056], ["P", 0.7618, 0.5787, 0.5477], ["O", 0.9449, 0.4189, 0.7228], ["O", 0.349, 0.1107, 0.4131], ["O", 0.0835, 0.7781, 0.6251], ["O", 0.2544, 0.9834, 0.7348], ["O", 0.2919, 0.6201, 0.6451], ["O", 0.0309, 0.3091, 0.7809], ["O", 0.8811, 0.2297, 0.339], ["P", 0.5418, 0.4367, 0.3534], ["P", 0.4801, 0.7118, 0.2367], ["P", 0.9472, 0.3857, 0.3484], ["O", 0.9106, 0.0335, 0.3164], ["O", 0.7169, 0.4713, 0.5138], ["O", 0.153, 0.502, 0.2522], ["P", 0.1902, 0.007, 0.309], ["O", 0.9733, 0.3908, 0.4892], ["O", 0.0289, 0.4959, 0.8268], ["O", 0.7001, 0.5377, 0.354], ["O", 0.6863, 0.6246, 0.6739], ["O", 0.8407, 0.725, 0.7395], ["P", 0.2126, 0.8956, 0.7821], ["P", 0.8105, 0.1246, 0.6054], ["O", 0.8228, 0.7675, 0.3903], ["O", 0.9973, 0.2343, 0.4297], ["O", 0.3487, 0.3813, 0.6303], ["O", 0.1761, 0.8576, 0.3071], ["P", 0.5313, 0.291, 0.8657], ["O", 0.7077, 0.6828, 0.5409], ["O", 0.4036, 0.41, 0.719], ["O", 0.9091, 0.461, 0.3167], ["O", 0.5638, 0.6094, 0.8899], ["O", 0.4434, 0.2069, 0.7678], ["P", 0.3117, 0.6769, 0.6978], ["O", 0.5418, 0.609, 0.47], ["H", 0.9749, 0.9801, 0.2384], ["H", 0.8273, 0.9416, 0.2284], ["H", 0.8524, 0.7597, 0.2126], ["H", 0.8579, 0.6318, 0.2272], ["H", 0.8288, 0.6494, 0.8674], ["H", 0.7475, 0.2601, 0.8356], ["H", 0.1261, 0.5471, 0.8301], ["H", 0.3426, 0.119, 0.8464]]}, "structure_after_r2scan": {"lattice_angstrom": [[11.424, 0.0, 0.0], [-5.712, 9.894, 0.0], [0.0, 0.0, 28.532]], "sites_fractional": [["W", 0.1866, 0.6681, 0.0555], ["Se", 0.8541, 0.3339, 0.9968], ["Se", 0.8555, 0.3335, 0.1145], ["W", 0.3541, 0.9994, 0.056], ["Se", 0.0202, 0.6674, 0.9969], ["Se", 0.021, 0.668, 0.1148], ["W", 0.187, 0.1687, 0.0551], ["Se", 0.8554, 0.8341, 0.9966], ["Se", 0.8551, 0.8344, 0.1141], ["W", 0.3549, 0.4996, 0.0551], ["Se", 0.0204, 0.1676, 0.9962], ["Se", 0.0207, 0.1675, 0.1141], ["W", 0.5236, 0.8364, 0.056], ["Se", 0.1887, 0.5022, 0.9965], ["Se", 0.1876, 0.5004, 0.1135], ["W", 0.5229, 0.3362, 0.0552], ["Se", 0.1889, 0.0017, 0.997], ["Se", 0.1882, 0.0027, 0.1144], ["W", 0.6878, 0.6691, 0.0556], ["Se", 0.3556, 0.3343, 0.9961], ["Se", 0.3549, 0.3338, 0.1138], ["W", 0.8547, 0.0001, 0.0553], ["Se", 0.5212, 0.6691, 0.9968], ["Se", 0.5216, 0.6672, 0.1138], ["W", 0.687, 0.168, 0.0559], ["Se", 0.3554, 0.8341, 0.9972], ["Se", 0.3547, 0.8338, 0.1145], ["W", 0.8553, 0.5001, 0.0561], ["Se", 0.5199, 0.1665, 0.9974], ["Se", 0.5206, 0.1686, 0.1144], ["W", 0.0226, 0.8353, 0.0557], ["Se", 0.6908, 0.5041, 0.9978], ["Se", 0.6884, 0.5021, 0.1146], ["W", 0.0222, 0.3349, 0.055], ["Se", 0.6886, 0.0023, 0.9969], ["Se", 0.6897, 0.0023, 0.1148], ["O", 0.661, 0.8466, 0.3982], ["O", 0.0974, 0.8811, 0.5534], ["P", 0.6859, 0.9993, 0.521], ["P", 0.6974, 0.7261, 0.7068], ["O", 0.0357, 0.7796, 0.7692], ["O", 0.7854, 0.8002, 0.4671], ["O", 0.0944, 0.7275, 0.3883], ["O", 0.9339, 0.3895, 0.4068], ["O", 0.2405, 0.1353, 0.5769], ["P", 0.0706, 0.7944, 0.3498], ["O", 0.5898, 0.1784, 0.8505], ["O", 0.1578, 0.1427, 0.4315], ["O", 0.2845, 0.4108, 0.3025], ["O", 0.6932, 0.2658, 0.7185], ["P", 0.0188, 0.7919, 0.6009], ["O", 0.7709, 0.5574, 0.8763], ["O", 0.6734, 0.8577, 0.53], ["P", 0.3949, 0.9006, 0.5343], ["O", 0.191, 0.1663, 0.7618], ["O", 0.999, 0.2983, 0.8708], ["O", 0.0405, 0.2531, 0.277], ["O", 0.7718, 0.5013, 0.76], ["O", 0.7273, 0.2475, 0.5998], ["O", 0.3625, 0.3564, 0.2247], ["O", 0.3238, 0.1923, 0.6895], ["P", 0.4056, 0.4305, 0.2683], ["O", 0.3533, 0.0003, 0.5573], ["O", 0.7944, 0.49, 0.6715], ["O", 0.5928, 0.6319, 0.7456], ["P", 0.4308, 0.5529, 0.7455], ["O", 0.3347, 0.7809, 0.5721], ["P", 0.7855, 0.6854, 0.3389], ["P", 0.7842, 0.4088, 0.7276], ["O", 0.5273, 0.2991, 0.3725], ["O", 0.4702, 0.4921, 0.38], ["O", 0.9921, 0.0708, 0.5008], ["O", 0.3703, 0.5321, 0.7913], ["O", 0.0865, 0.9444, 0.3561], ["O", 0.4155, 0.8155, 0.6581], ["O", 0.488, 0.5903, 0.2627], ["O", 0.3471, 0.6327, 0.2034], ["O", 0.2698, 0.8418, 0.8038], ["P", 0.9741, 0.3631, 0.8309], ["O", 0.1631, 0.472, 0.4465], ["P", 0.4325, 0.1386, 0.373], ["O", 0.9191, 0.9909, 0.4153], ["P", 0.0866, 0.0764, 0.8035], ["P", 0.2411, 0.6443, 0.2381], ["P", 0.2879, 0.1607, 0.4582], ["O", 0.7823, 0.1339, 0.2625], ["O", 0.2283, 0.0371, 0.4929], ["O", 0.4984, 0.4024, 0.3006], ["P", 0.0114, 0.1074, 0.4516], ["O", 0.3679, 0.1655, 0.8758], ["O", 0.7961, 0.0904, 0.5584], ["O", 0.5034, 0.0664, 0.364], ["P", 0.2266, 0.0234, 0.5492], ["O", 0.5473, 0.3876, 0.8367], ["P", 0.6804, 0.4987, 0.6491], ["O", 0.3641, 0.721, 0.2752], ["O", 0.8287, 0.325, 0.8177], ["O", 0.3249, 0.1204, 0.3325], ["O", 0.5022, 0.7049, 0.5969], ["P", 0.3086, 0.1429, 0.742], ["P", 0.3902, 0.3451, 0.6717], ["O", 0.8317, 0.7491, 0.8176], ["O", 0.9239, 0.8318, 0.6198], ["P", 0.616, 0.4845, 0.8824], ["O", 0.9697, 0.9588, 0.7693], ["O", 0.6858, 0.5011, 0.5956], ["O", 0.9298, 0.7088, 0.3228], ["P", 0.3929, 0.7266, 0.611], ["O", 0.7676, 0.0671, 0.6455], ["O", 0.7173, 0.7214, 0.3042], ["O", 0.7116, 0.0472, 0.4732], ["O", 0.2149, 0.6958, 0.7191], ["P", 0.0193, 0.372, 0.4524], ["O", 0.0037, 0.0807, 0.6693], ["P", 0.7817, 0.8527, 0.4161], ["O", 0.594, 0.8247, 0.2259], ["O", 0.5822, 0.3454, 0.9106], ["O", 0.1504, 0.0536, 0.2701], ["O", 0.1618, 0.9859, 0.8187], ["O", 0.927, 0.6482, 0.571], ["P", 0.923, 0.1443, 0.6631], ["O", 0.5423, 0.3744, 0.6629], ["P", 0.8707, 0.1297, 0.2984], ["O", 0.693, 0.8465, 0.6954], ["P", 0.0179, 0.363, 0.7292], ["O", 0.3565, 0.8597, 0.4863], ["O", 0.8493, 0.6672, 0.2021], ["O", 0.5524, 0.9801, 0.5464], ["O", 0.4039, 0.6344, 0.7072], ["P", 0.9089, 0.8009, 0.7745], ["O", 0.1624, 0.7021, 0.2209], ["O", 0.9564, 0.2503, 0.6196], ["P", 0.6692, 0.7307, 0.5062], ["O", 0.1022, 0.4242, 0.3427], ["O", 0.9132, 0.2182, 0.7089], ["O", 0.3858, 0.2936, 0.4745], ["P", 0.1398, 0.3894, 0.2953], ["O", 0.8887, 0.922, 0.2177], ["O", 0.1495, 0.4233, 0.7064], ["P", 0.7823, 0.5817, 0.5503], ["O", 0.9435, 0.4462, 0.7261], ["O", 0.3457, 0.1011, 0.4185], ["O", 0.118, 0.7777, 0.6296], ["O", 0.2361, 0.982, 0.7366], ["O", 0.2612, 0.6048, 0.6364], ["O", 0.0247, 0.3275, 0.7823], ["O", 0.8769, 0.2147, 0.3454], ["P", 0.5431, 0.4375, 0.3558], ["P", 0.4716, 0.7069, 0.2411], ["P", 0.9366, 0.3703, 0.354], ["O", 0.892, 0.019, 0.3128], ["O", 0.7493, 0.4937, 0.5104], ["O", 0.1502, 0.4955, 0.2577], ["P", 0.1868, 0.0064, 0.3116], ["O", 0.9392, 0.3525, 0.4948], ["O", 0.0482, 0.5226, 0.8306], ["O", 0.7031, 0.527, 0.3525], ["O", 0.6704, 0.6254, 0.6641], ["O", 0.8363, 0.7467, 0.7264], ["P", 0.1865, 0.8894, 0.7829], ["P", 0.7999, 0.1744, 0.6031], ["O", 0.8273, 0.759, 0.3877], ["O", 0.9952, 0.2247, 0.4326], ["O", 0.3308, 0.3777, 0.6332], ["O", 0.1819, 0.8609, 0.3078], ["P", 0.5214, 0.2526, 0.8638], ["O", 0.7503, 0.7019, 0.5454], ["O", 0.402, 0.4163, 0.7206], ["O", 0.8935, 0.4415, 0.3225], ["O", 0.5519, 0.5576, 0.9008], ["O", 0.4276, 0.1997, 0.7716], ["P", 0.3039, 0.6827, 0.6864], ["O", 0.5411, 0.6224, 0.4902], ["H", 0.953, 0.9717, 0.2426], ["H", 0.8029, 0.9048, 0.2306], ["H", 0.8656, 0.7573, 0.2112], ["H", 0.9106, 0.6526, 0.2211], ["H", 0.8068, 0.6304, 0.8517], ["H", 0.7441, 0.2594, 0.8343], ["H", 0.146, 0.5692, 0.8303], ["H", 0.3157, 0.0889, 0.855]]}, "definitions": "The barrier for holes is the channel's valence edge less the insulator's, and that for electrons is the insulator's conduction edge less the channel's. By our own rule, the glass's valence edge passes over one filled level for every 20 anions, which in oxides usually puts it 0.2 to 0.7 eV under the highest, and with nitrogen can put it further. Its conduction edge passes over up to as many empty levels that are spread over fewer than ten atoms.", "run_times": ["r²SCAN and HSE06 on the channel in our DFT code, 2 runs (3 to 12 atoms): 24 to 45 s each on 16 vCPUs (AMD EPYC, Intel Xeon).", "melt, quench and vibrations of the glass with PET-MAD, 6 runs (112 atoms): 2,227 to 4,585 s each on 4 vCPUs (AMD EPYC).", "r²SCAN relaxation of the glass in our DFT code, 6 runs (112 atoms): 419 to 1,302 s each on 16 vCPUs (AMD EPYC, Intel Xeon).", "levels of the glass in our DFT code, once with HSE06 and twice with dielectric-dependent PBE0, 6 runs (112 atoms): 231 to 445 s each on 16 vCPUs (AMD EPYC, Intel Xeon).", "melt and quench of the film with PET-MAD, 16 runs (145 atoms): 1,246 to 2,628 s each on 4 vCPUs (AMD EPYC, Intel Xeon).", "relaxation of the sheet on the film with PET-MAD and D3, 16 runs (181 atoms): 452 to 1,243 s each on 4 vCPUs (AMD EPYC).", "r²SCAN+rVV10 relaxation of the stack in our DFT code, 16 runs (181 atoms): 85 to 375 s each on 16 vCPUs (AMD EPYC, Intel Xeon)."]}